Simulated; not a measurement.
{"reaction": "[TiF(OH)(H₂O)₄]²⁺ + H⁺ + e⁻ ⇌ [TiF(H₂O)₅]²⁺", "what": "Reduction of Ti(IV) with 1 × fluoride, at a net charge of +2, to Ti(III), with a proton for each electron", "ligand": {"name": "fluoride", "as_a_neutral_molecule": "HF", "SMILES_without_its_movable_protons,_and_with_its_donors_numbered": "[F-:1]"}, "about": "An equilibrium in water at 25 °C and infinite dilution, of the sort that decides what wet etches, cleans and polishes dissolve and keep in solution. A complex here has one central atom, and is given in its lowest form found, with whatever number of bound waters that has. Ions and ligands are crossed to fill series, so many of these species would really precipitate, polymerise or react further, or form too slowly to be seen, and none of that is considered.", "series": ["Reduction of M(IV) with 1 × fluoride, at a net charge of +2, to M(III), with a proton for each electron", "Reduction of Ti(IV) with 1 × L, at a net charge of +2, to Ti(III), with a proton for each electron", "Reduction of Ti(IV) with n × fluoride, at a net charge of +2, to Ti(III), with a proton for each electron", "Reduction of Ti(IV) with 1 × fluoride, at a net charge of q, to Ti(III), with a proton for each electron"], "method": {"solvent": "There are two models of the water, both inside a continuum. The fuller one gives each solute 12 explicit outer waters, beyond any that are bound to its centre. The other has no outer waters. The continuum has no hydrogen bonds, and hydrates small or highly charged ions too weakly, so without outer waters a reaction that neutralises charge is often too favourable by many powers of ten.", "structures": "The learned potential OrbMol-v2, with a cheap continuum and corrections from DFT, searched the number of bound waters, the donors, the protons' places, the shape and the conformation. The lowest forms were then relaxed in B3LYP-D4 by PySCF, in C-PCM water with SMD's radii, with def2-SVP on H to F, def2-TZVP on heavier atoms (less the main groups' f functions), and diffuse functions on N, chalcogens and halogens. They were ranked by their free energy in ωB97M-V, the main method, less 8 kJ/mol for each bound water, which is our estimate of its gain from outer waters. The lowest was given outer waters, as were any close second and any likely form with one or two more bound waters, which may last only among outer ones. The lowest of those was then taken, by that method and the potential's vibrations, or by DFT's own where those were in doubt. It's used in every method. The model with no outer waters uses the form from which that cluster was begun, which needn't be its own lowest. Except under its clusters, a species is described below as it is with no outer waters.", "outer_waters": "The learned potential searched about 250 arrangements of the outer waters on that form, and B3LYP-D4 relaxed the whole of the likeliest cluster in which the solute keeps its protons and ligands. Its vibrations are from one-sided differences of DFT's forces, less the potential's estimate of their anharmonic error. A solute X has the chemical potential of X(H₂O)₁₂, less that of (H₂O)₁₂ at a twelfth of the liquid's concentration. One minimum so stands for the liquid's many arrangements. Bound waters may come off as it relaxes, which leaves more than 12 outer ones, and those further ones are subtracted at water's own chemical potential. The solute's conformation isn't searched again among the waters, so it may keep an inner hydrogen bond that they would really open. A free ligand, or an ion with only water's ligands, usually has the mean of two or three independent searches. Any CCSD(T) value with outer waters is ωB97M-V's, plus what CCSD(T) changes in the reaction without them, in which each proton is for this counted as H₃O⁺ less H₂O. There is none if a species has another form among the waters.", "free_energies": "All methods share the terms for nuclear motion: a rigid rotor with B3LYP-D4's unscaled harmonic vibrations, from differences of its forces, with Grimme's free-rotor entropy for modes under about 100 cm⁻¹. Small imaginary wavenumbers, which waters' nearly free turns often give, count as real. The terms include the spin's multiplicity and the symmetry number, which for a complex and its clusters is that of its donors on the nearest ideal polyhedron, halved if it's chiral and its ligand isn't. A linear complex has the whole molecule's, if that is larger. Other forms, conformers and orbital degeneracy aren't counted. Solutes are at 1 mol/L, and water is the pure liquid.", "stand_ins": "So it searched again, with a closed-shell element standing in for the centre, for the outer waters of [TiF(OH)(H₂O)₄]²⁺, and for the outer waters of [TiF(H₂O)₅]²⁺. DFT relaxed both results with the real element, and the second was taken if it was clearly lower or a new form.", "energies": "Final energies are single points by PySCF, in the def2-TZVPD basis with density fitting, in SMD's continuum of water at 25 °C, with SMD18's radii for Br and I and at least 2 Å for each metal. Elements past Kr have def2's scalar-relativistic core potentials, and there is no other relativity, no spin–orbit coupling and no counterpoise correction. The second continuum is C-PCM, with 1.2 times the van der Waals radii (1.32 Å for H, and at least 2.4 Å for metals) and no surface tensions. The values in a vacuum are on the same structures. There most ions with two or more negative charges don't bind their last electrons, which only the basis holds in. Open shells are unrestricted. Several fillings of the centre's open shell were tried where its levels lie close.", "water": "With outer waters, a water molecule's chemical potential is the step from (H₂O)₁₂ to (H₂O)₁₃, by the means of about 16 searches of each. Without them, it's that of one molecule in the continuum, at 55.34 mol/L.", "electrons": "The electron is at the standard hydrogen electrode, with H₂ gas at 1 bar calculated in the same method.", "properties": "Charges, spins and Wiberg's bond orders are of ωB97M-V's orbitals in SMD, in intrinsic atomic orbitals that are built on the free atoms' Hartree–Fock orbitals. The frontier levels are that calculation's too, where the lowest empty one is often a diffuse state, and the dipole is about the centre of mass.", "tests": "Of 464 species that were searched again with twice the starts, 13 came out over 14 kJ/mol lower with outer waters, which is 2.5 powers of ten in a constant, and 13 as much higher. The largest fall was 25 kJ/mol. Of 925 searches of outer waters on ions that had several, 1 ended over 25 kJ/mol above their middle one, or the lower of two. Such a stray is left out, but wouldn't be noticed in a complex with a ligand, which nearly always has only one. In 189 reactions with no outer waters, ωB97M-V/def2-QZVPPD was 2.9 kJ/mol from the main method on average (4.2% of their free energies' mean size). In 189 reactions with no outer waters, ωB97M-V by Psi4 was 0.9 kJ/mol from the main method on average (1.3% of their free energies' mean size).", "runs": "The runs below include those on rival forms, whose warnings needn't apply to the forms that are used."}, "doubts": ["Some of these results are doubtful; see the notes after them."], "results": [{"model": "with 12 outer waters", "equation": "[TiF(OH)(H₂O)₄]²⁺ + H⁺ + e⁻ ⇌ [TiF(H₂O)₅]²⁺", "known_error": "Against 76 potentials that were measured, or follow from measured constants, ωB97M-V's values with 12 outer waters were 0.20 V off on average (34% of their mean size), with a mean error of +0.12. The other methods' average misses were: PBE0-D3(BJ) 0.19, r²SCAN-D4 0.31, CCSD(T) 0.08 (on 12). Between like-charged cases that differ only in the ion or the ligand, the 104 changes were off by 35% of their measured mean size, and 96% of the 83 of 0.2 V or more had the right sign. Within one oxidation state, the 46 changes were off by 14% of their measured mean size, and 100% of the 35 of 0.2 V or more had the right sign. The check of ωB97M-V, whose marks were 0.3 V, 50% and 85%, was passed. For the 7 with this case's charges, the mean error was +0.11, with a standard deviation of 0.21. Too few have this ion or this ligand to give an error for those.", "scatter": "Independent searches of one solute's outer waters scatter by about 6 kJ/mol, which here is a standard deviation of about 0.08 in the value.", "standard potential against the hydrogen electrode, in V": {"ωB97M-V": 0.46, "PBE0-D3(BJ)": 0.26, "r²SCAN-D4": -0.33}, "agreement": "The 3 methods differ in sign, and span 0.79, or 172% of ωB97M-V's value. They share the structures and the model of the water, whose errors aren't in that spread."}, {"model": "with no outer waters", "equation": "[TiF(OH)(H₂O)₄]²⁺ + H⁺ + e⁻ ⇌ [TiF(H₂O)₅]²⁺", "known_error": "Against 76 potentials that were measured, or follow from measured constants, ωB97M-V's values with no outer waters were 0.47 V off on average (83% of their mean size), with a mean error of +0.43. The other methods' average misses were: PBE0-D3(BJ) 0.36, r²SCAN-D4 0.27, LC-ωPBE-D3(BJ) 0.44, CCSD(T) 0.29 (on 12). Between like-charged cases that differ only in the ion or the ligand, the 104 changes were off by 29% of their measured mean size, and 99% of the 83 of 0.2 V or more had the right sign. Within one oxidation state, the 46 changes were off by 18% of their measured mean size, and 100% of the 35 of 0.2 V or more had the right sign. The check of ωB97M-V, whose marks were 0.3 V, 50% and 85%, was missed. For the 7 with this case's charges, the mean error was +0.40, with a standard deviation of 0.06. Too few have this ion or this ligand to give an error for those.", "standard potential against the hydrogen electrode, in V": {"ωB97M-V": 0.71, "PBE0-D3(BJ)": 0.57, "r²SCAN-D4": 0.01, "LC-ωPBE-D3(BJ)": 0.8}, "agreement": "The 4 methods agree in sign, and span 0.79, or 111% of ωB97M-V's value. They share the structures and the model of the water, whose errors aren't in that spread.", "in_another_continuum": {"ωB97M-V in C-PCM": 0.7}}], "change_per_unit_of_pH_V": -0.059, "free_energy's_parts_kJ_per_mol, with H₂ as the reductant": {"ωB97M-V energy in a vacuum": -71.5, "ωB97M-V SMD solvation": -23.4, "B3LYP-D4 nuclear motion, with spin and symmetry": 26.5, "total with no outer waters": -68.4, "ωB97M-V change to the model with outer waters": 23.7, "total with 12 outer waters": -44.6}, "species": [{"species": "[TiF(OH)(H₂O)₄]²⁺", "spin": "singlet", "coordination_number": 6, "shape": "octahedral", "opposite_each_other": ["F and H₂O", "H₂O and H₂O", "H₂O and OH"], "bonds_to_the_centre": [{"donor": "F", "B3LYP-D4_lengths_Å": [1.78], "ωB97M-V_bond_orders": [0.89]}, {"donor": "OH", "B3LYP-D4_lengths_Å": [1.745], "ωB97M-V_bond_orders": [1.31]}, {"donor": "H₂O", "B3LYP-D4_lengths_Å": [2.038, 2.038, 2.104, 2.126], "ωB97M-V_bond_orders": [0.45, 0.45, 0.34, 0.34]}], "ωB97M-V_charges_e": {"Ti": 1.6, "F": -0.44, "H₂O, on average": 0.25, "OH": -0.15}, "most_positive_proton": {"on": "O", "ωB97M-V_charge_e": 0.463, "B3LYP-D4_bond_length_Å": 0.974}, "ωB97M-V_levels_eV": {"highest filled": -12.784, "lowest empty": -1.007}, "ωB97M-V_dipole_D": 13.27, "ωB97M-V_SMD_solvation_energy_kJ_per_mol": -1003.4, "B3LYP-D4_zero_point_energy_kJ_per_mol": 298.7, "symmetry_number": 1, "searched": {"relaxations by the learned potential": 264, "constitutions ranked by DFT": 13, "forms that DFT began to relax": 6}, "other_forms": [{"form": "[TiF(OH)(H₂O)₅]²⁺", "spin": "singlet", "shape": "pentagonal bipyramidal", "donors": {"F": 1, "H₂O": 5, "OH": 1}, "free_energy_above_it_with_no_outer_waters_kJ_per_mol": {"ωB97M-V": 31.4, "PBE0-D3(BJ)": 35.1, "r²SCAN-D4": 24.5, "LC-ωPBE-D3(BJ)": 39.7}}], "B3LYP-D4_harmonic_wavenumbers_cm⁻¹": "67i 39i 115 125 143 181 189 195 206 209 223 228 248 262 274 315 320 345 372 379 406 458 469 591 650 669 679 682 799 1565 1573 1577 1590 3703 3705 3722 3731 3750 3784 3785 3796 3818", "B3LYP-D4_atoms_Å": "Ti 0.000 0.000 0.000; F -1.608 -0.372 -0.667; O -0.406 -0.713 1.866; O 0.460 -1.991 -0.501; O 0.828 0.496 -1.795; O -0.168 1.666 0.489; O 2.020 -0.079 0.657; H 1.251 1.362 -1.937; H 2.731 -0.189 0.001; H -0.137 -2.591 -0.978; H 2.252 -0.634 1.421; H -0.303 -0.153 2.656; H 0.343 2.395 0.884; H -0.215 -1.635 2.116; H 1.330 -2.419 -0.425; H 1.281 -0.162 -2.353", "forms_compared_with_outer_waters": {"about": "Each is from its own search, and as DFT left it. Their free energies are by ωB97M-V and the learned potential's vibrations, and are unsure by about 10 kJ/mol. ", "forms": [{"form": "[TiF(OH)(H₂O)₄]²⁺", "spin": "singlet", "shape": "octahedral", "donors": {"F": 1, "H₂O": 4, "OH": 1}, "free_energy_kJ_per_mol": 0}, {"form": "[TiF(OH)(H₂O)₅]²⁺", "spin": "singlet", "shape": "pentagonal bipyramidal", "donors": {"F": 1, "H₂O": 5, "OH": 1}, "free_energy_kJ_per_mol": 26}]}, "its_clusters_with_outer_waters": [{"hydrogen_bonds_given_to_the_outer_waters": 9, "hydrogen_bonds_taken_from_them": 1, "ωB97M-V_charge_on_them_e": 0.84, "B3LYP-D4_bonds_to_the_centre_Å": {"F": [1.814], "OH": [1.746], "H₂O": [1.991, 2.038, 2.082, 2.224]}, "ωB97M-V_chemical_potential_less_that_with_no_outer_waters_kJ_per_mol": -73.7}], "the_first_cluster's_B3LYP-D4_atoms_Å": "Ti 0.000 0.000 0.000; F -1.186 -0.389 -1.315; O -0.829 -1.230 1.329; O 1.049 -1.806 -0.765; O 1.267 0.982 -1.259; O -0.658 1.495 0.615; O 1.570 0.047 1.368; H 1.745 1.794 -0.917; H 2.482 0.397 1.178; H 1.629 -1.587 -1.538; H 1.663 -0.672 2.051; H -0.965 -0.891 2.269; H -0.210 2.294 1.069; H -0.658 -2.233 1.372; H 1.666 -2.260 -0.129; H 1.929 0.438 -1.785; O 4.652 -1.329 -0.471; H 4.122 -2.001 0.024; H 5.547 -1.693 -0.550; O 2.869 -2.973 0.833; H 2.610 -2.718 1.753; H 2.944 -3.939 0.823; O 0.614 3.513 1.583; H 0.910 3.388 2.499; H 1.427 3.424 1.028; O 3.441 -0.818 -5.114; H 3.723 -1.695 -5.420; H 4.164 -0.226 -5.374; O -1.155 -0.285 3.748; H -0.304 0.053 4.072; H -1.414 -0.960 4.396; O 4.061 0.922 0.901; H 4.418 0.144 0.399; H 4.600 0.999 1.703; O 2.645 2.960 -0.173; H 3.109 3.610 -0.723; H 3.333 2.354 0.198; O 3.589 -1.182 5.170; H 4.501 -1.487 5.040; H 3.665 -0.218 5.258; O -0.616 -3.987 -1.263; H -0.017 -3.207 -1.271; H -0.128 -4.689 -1.720; O -0.472 -3.793 1.451; H 0.450 -3.968 1.697; H -0.532 -4.037 0.493; O 1.946 -1.908 3.142; H 2.538 -1.651 3.896; H 1.141 -2.278 3.536; O 2.846 -0.725 -2.451; H 3.640 -0.932 -1.906; H 3.100 -0.770 -3.406"}, {"species": "[TiF(H₂O)₅]²⁺", "spin": "doublet", "spins_tried": ["doublet"], "ωB97M-V_⟨S²⟩": 0.751, "coordination_number": 6, "shape": "octahedral", "opposite_each_other": ["F and H₂O", "H₂O and H₂O", "H₂O and H₂O"], "bonds_to_the_centre": [{"donor": "F", "B3LYP-D4_lengths_Å": [1.812], "ωB97M-V_bond_orders": [0.81]}, {"donor": "H₂O", "B3LYP-D4_lengths_Å": [2.083, 2.085, 2.1, 2.101, 2.166], "ωB97M-V_bond_orders": [0.38, 0.38, 0.36, 0.36, 0.3]}], "ωB97M-V_charges_e": {"Ti": 1.49, "F": -0.51, "H₂O, on average": 0.21}, "ωB97M-V_spin_on_the_centre": 1.0, "most_positive_proton": {"on": "O", "ωB97M-V_charge_e": 0.448, "B3LYP-D4_bond_length_Å": 0.972}, "ωB97M-V_levels_eV": {"highest filled": -9.443, "lowest empty": 0.315}, "ωB97M-V_dipole_D": 13.45, "ωB97M-V_SMD_solvation_energy_kJ_per_mol": -1026.8, "B3LYP-D4_zero_point_energy_kJ_per_mol": 326.3, "symmetry_number": 4, "searched": {"relaxations by the learned potential": 132, "constitutions ranked by DFT": 6, "forms that DFT began to relax": 6}, "other_forms": [{"form": "[TiF(H₂O)₆]²⁺", "spin": "doublet", "shape": "pentagonal bipyramidal", "donors": {"F": 1, "H₂O": 6}, "free_energy_above_it_with_no_outer_waters_kJ_per_mol": {"ωB97M-V": 28.7, "PBE0-D3(BJ)": 34.7, "r²SCAN-D4": 25.8, "LC-ωPBE-D3(BJ)": 37.0}}], "B3LYP-D4_harmonic_wavenumbers_cm⁻¹": "94 96 112 117 131 148 157 160 172 174 183 189 191 203 227 236 248 268 295 348 360 394 408 419 562 587 591 608 619 622 1575 1578 1578 1579 1584 3733 3734 3734 3736 3743 3809 3810 3810 3811 3818", "B3LYP-D4_atoms_Å": "Ti 0.000 0.000 0.000; F 0.868 1.532 0.430; O -1.895 0.670 0.552; O -0.361 0.626 -1.973; O 1.684 -1.038 -0.654; O -1.047 -1.822 -0.526; O 0.249 -0.819 1.917; H -0.499 -0.923 2.529; H 1.844 -1.244 -1.590; H -1.253 0.862 -2.277; H -2.340 0.397 1.372; H -1.915 -2.007 -0.131; H -2.586 0.909 -0.088; H -0.562 -2.665 -0.538; H 0.097 0.218 -2.727; H 2.129 -1.722 -0.125; H 0.857 -1.558 2.085", "its_clusters_with_outer_waters": [{"hydrogen_bonds_given_to_the_outer_waters": 10, "hydrogen_bonds_taken_from_them": 0, "ωB97M-V_charge_on_them_e": 0.81, "B3LYP-D4_bonds_to_the_centre_Å": {"F": [1.84], "H₂O": [2.093, 2.107, 2.11, 2.112, 2.116]}, "ωB97M-V_chemical_potential_less_that_with_no_outer_waters_kJ_per_mol": -50.0}], "the_first_cluster's_B3LYP-D4_atoms_Å": "Ti 0.000 0.000 0.000; F 0.162 1.797 0.360; O -2.056 -0.124 0.443; O -0.446 0.422 -2.001; O 2.060 -0.235 -0.424; O -0.144 -2.062 -0.431; O 0.417 -0.567 1.989; H -0.340 -0.981 2.472; H 2.277 -0.634 -1.309; H -1.262 0.956 -2.217; H -2.234 -0.579 1.304; H -0.750 -2.432 -1.123; H -2.691 -0.498 -0.224; H 0.564 -2.736 -0.247; H -0.290 -0.223 -2.736; H 2.521 -0.777 0.265; H 1.237 -1.116 2.097; O 1.773 -3.866 0.101; H 1.488 -4.751 0.373; H 2.360 -3.988 -0.694; O 2.737 -1.839 1.651; H 2.518 -2.699 1.225; H 3.547 -1.969 2.200; O -1.836 -2.887 -2.354; H -2.626 -2.361 -2.065; H -2.122 -3.811 -2.412; O -4.811 0.499 -3.153; H -5.671 0.898 -2.942; H -4.895 0.177 -4.065; O -0.028 -1.513 -3.831; H -0.246 -1.390 -4.767; H -0.710 -2.122 -3.455; O 4.996 -2.091 3.204; H 5.690 -2.638 2.802; H 4.820 -2.514 4.060; O 2.513 -1.398 -2.817; H 1.630 -1.467 -3.257; H 3.077 -0.904 -3.432; O -2.007 -1.384 2.854; H -2.232 -2.326 2.887; H -2.391 -0.978 3.672; O -2.559 1.959 -2.465; H -3.370 1.494 -2.775; H -2.384 2.642 -3.130; O -3.750 -1.257 -1.340; H -4.472 -1.716 -0.883; H -4.187 -0.650 -1.987; O 3.377 -3.890 -2.059; H 3.157 -4.534 -2.749; H 3.099 -3.013 -2.423; O -3.007 -0.146 5.059; H -3.927 -0.379 5.264; H -2.517 -0.356 5.871"}], "notes_on_the_results": {"doubts": ["[TiF(OH)(H₂O)₄]²⁺: In a cluster with outer waters: It has an imaginary wavenumber of 110i cm⁻¹, which was counted as real, so it may not be a minimum."]}, "run_times": ["a search by a learned potential (OrbMol-v2, with a cheap continuum), with single points by B3LYP-D4 in C-PCM water in PySCF, 2 runs (3 to 22 atoms): 18 to 210 s each on 8 vCPUs (AMD EPYC).", "relaxation of the likeliest forms by B3LYP-D4 in C-PCM water, in PySCF, 2 runs (19 to 20 atoms): 369 to 841 s each on 8 vCPUs (AMD EPYC).", "a search by a learned potential (OrbMol-v2, with a cheap continuum), with single points and forces by B3LYP-D4 in C-PCM water in PySCF, 2 runs (20 to 22 atoms): 202 to 305 s each on 8 vCPUs (AMD EPYC).", "relaxation of the likeliest forms by B3LYP-D4 in C-PCM water, in PySCF (3 atoms): 17 s on 4 vCPUs (AMD EPYC).", "vibrations by B3LYP-D4 in C-PCM water, in PySCF, 2 runs (2 to 3 atoms): 5 to 7 s each on 4 vCPUs (AMD EPYC).", "def2-TZVPD single points in PySCF, in four functionals in SMD water, and in ωB97M-V also in C-PCM and a vacuum, 9 runs (2 to 20 atoms): 5 to 637 s each on 4 vCPUs (AMD EPYC).", "vibrations by B3LYP-D4 in C-PCM water, in PySCF, 4 runs (16 to 20 atoms): 134 to 352 s each on 16 vCPUs (AMD EPYC).", "a search for forms with more bound waters by a learned potential (OrbMol-v2, with a cheap continuum), with single points by B3LYP-D4 in C-PCM water in PySCF (19 atoms): 40 s on 8 vCPUs (AMD EPYC).", "a search of outer waters by a learned potential (OrbMol-v2, with a cheap continuum), 3 runs (52 to 55 atoms): 669 to 1,272 s each on 32 vCPUs (AMD EPYC, Intel Xeon).", "relaxation with outer waters by B3LYP-D4 in C-PCM water, in PySCF, 6 runs (52 to 55 atoms): 620 to 2,167 s each on 16 vCPUs (AMD EPYC).", "a search of outer waters by a learned potential (OrbMol-v2, with a cheap continuum), with a closed-shell stand-in for the centre, 3 runs (52 to 55 atoms): 905 to 1,729 s each on 32 vCPUs (AMD EPYC, Intel Xeon).", "def2-TZVPD single points in PySCF, in three functionals in SMD water, 3 runs (52 to 55 atoms): 1,249 to 1,430 s each on 16 vCPUs (AMD EPYC).", "vibrations with outer waters by B3LYP-D4 in C-PCM water, in PySCF, 5 runs (52 to 53 atoms): 1,442 to 1,941 s each on 32 vCPUs (AMD EPYC, Intel Xeon).", "relaxation by B3LYP-D4 in C-PCM water, in PySCF (2 atoms): 17 s on 4 vCPUs (AMD EPYC)."]}